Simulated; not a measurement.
{"formula": "Rb3Ta3O6(BO3)2", "space_group": "P-62m", "property": "spin–orbit splittings at the band edges", "method": {"name": "r²SCAN with spin–orbit coupling", "program": "dft", "known_error": "In our tests on 11 semiconductors with no atom heavier than tellurium, r²SCAN's split-off energies were typically 5% under the measured ones (in Carrier and Wei, arXiv:cond-mat/0403409), while its gaps are usually too narrow, and its spin splittings have had only one test against measurement (Sakano et al., arXiv:1205.3005)."}, "notes": ["The bands, and so the gap, were made self-consistent with spin–orbit coupling, with no atom moved.", "The remaining notes are on the crystal's structure and ground state.", "In a wide-gap oxide of Ti, V, Nb, Ta, Mo or W, the gap in r²SCAN is typically 0 to 15% below the measured edge of absorption, by our tests."], "values": {"r²SCAN_gap_without_the_coupling_eV": 3.18, "r²SCAN_gap_with_the_coupling_eV": 3.15, "valence_top_at": "A", "conduction_bottom_at": "Γ", "valence_spin_splitting_meV": 0, "valence_spin_splitting_coefficient_α_eV_Å": "under 0.05", "conduction_spin_splitting_meV": 0, "conduction_spin_splitting_coefficient_α_eV_Å": "under 0.05"}, "structure": {"cell": {"a": 8.865, "c": 3.931}, "sites": [["Rb", "3f", 0.4049, 0, 0], ["Ta", "3g", 0.755, 0, 0.5], ["B", "2d", "1/3", "2/3", 0.5], ["O", "3f", 0.7384, 0, 0], ["O", "3g", 0.1752, 0, 0.5], ["O", "6k", 0.1925, 0.6917, 0.5]], "relaxed_in": "r²SCAN", "starting_structure": "a calculated one from the Open Quantum Materials Database"}, "ground_state": {"method": "r²SCAN", "program": "dft", "energy_above_hull_meV_per_atom": 0, "magnetic_order": "none"}, "notes_on_the_results": {"notes": ["Without the coupling, neither edge is a threefold level that lies clear of the other bands, so no split-off energy is given.", "Spins at the valence edge: the band's two branches lie within 1 meV of each other. Near A they have no splitting that is linear in k, or one with a coefficient under 0.05 eV Å.", "Spins at the conduction edge: the band's two branches lie within 1 meV of each other. Near Γ they have no splitting that is linear in k, or one with a coefficient under 0.05 eV Å."]}, "run_times": {"this_property": ["r²SCAN+SOC single point with band energies (20 atoms, 54 k-points, with a search for the band edges over many further k-points): 43 s on 16 vCPUs (Intel Xeon)."]}}